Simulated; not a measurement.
{"formula": "NaAgCd2Cl6", "space_group": "C2/c", "property": "orbital make-up of the electronic states", "method": {"name": "r²SCAN+rVV10, with Löwdin's projections of the states", "program": "our DFT code", "known_error": "In our tests on 61 crystals, our DFT code and VASP agreed within 0.05 eV on a centre and 1 point on a share nine times in ten, but another choice of orbitals often changes a share by 10 to 60% of itself, and typically moves a centre by 0.1 eV, or by 0.3 for an early metal's d and 0.7 for a metal's p."}, "notes": ["Our DFT code projects the states on free atoms' orbitals, made orthogonal by Löwdin's method, and our own script averages over energy, so counts and shares are approximate.", "A shell's centre is the mean energy of the middle 80% of its filled states, over all its element's atoms, and its marks are the means around their 10% and 90% points. Its count includes its share of the bonds, so a formally empty shell has one too.", "In our tests against measurement (in arXiv:1505.05245 and arXiv:2007.11150), r²SCAN put the d states of Zn and Cd 1.6 to 3.2 eV too high.", "Energies are from the valence-band top, and states are counted down to −12 eV, or −17 for Cd 4d and Cl 3p. A shell may have gaps between its marks, so its centre is a mean and needn't be a level. Weight in a distant band can pull a mark far out, and the centre too.", "The shares of the highest filled and the lowest empty state are means over any states that are degenerate with them. Those within 0.3 eV can differ, since a flatter band nearby can outweigh that state.", "The remaining notes are on the crystal's structure and ground state.", "r²SCAN+rVV10 puts Cu's and Ag's filled d levels too high, so such a compound's gap is typically 1 to 2 eV too narrow, and can close."], "caution": "Some of these results are doubtful; see the notes after them.", "structure": {"cell": {"a": 13.115, "b": 11.487, "c": 6.892, "beta": 96.64}, "sites": [["Na", "4e", 0, 0.2327, 0.25], ["Ag", "4e", 0, 0.5895, 0.25], ["Cd", "8f", 0.2049, 0.1007, 0.7623], ["Cl", "8f", 0.1132, 0.4123, 0.1113], ["Cl", "8f", 0.1283, 0.269, 0.5894], ["Cl", "8f", 0.1298, 0.0779, 0.0873]], "relaxed_in": "r²SCAN+rVV10", "starting_structure": "a calculated one from the Alexandria database"}, "values": {"filled_shells": {"Ag 4d": {"electrons_per_atom": 9.9, "centre_eV": -1.55, "lower_mark_eV": -3.3, "upper_mark_eV": -0.2}, "Cd 4d": {"electrons_per_atom": 10.0, "centre_eV": -7.88, "lower_mark_eV": -8.1, "upper_mark_eV": -7.2}, "Cl 3p": {"electrons_per_atom": 5.7, "centre_eV": -2.69, "lower_mark_eV": -4.3, "upper_mark_eV": -1.4}}, "shares_within_0.3_eV_of_the_valence_band_top_percent": {"Ag 4d": 53, "Cl 3p": 44, "the rest": 2}, "shares_within_0.3_eV_of_the_conduction_band_bottom_percent": {"Cl 3p": 11, "the rest": 88}, "shares_of_the_highest_filled_state_percent": {"Ag 4d": 50, "Cl 3p": 48, "Cd 4d": 1, "the rest": 1}, "shares_of_the_lowest_empty_state_percent": {"Cl 3p": 8, "the rest": 92}}, "ground_state": {"method": "r²SCAN+rVV10", "program": "our DFT code", "energy_above_hull_meV_per_atom": 70, "magnetic_order": "none"}, "notes_on_the_results": {"notes": ["The rest of the states lies in shells that aren't named, such as most elements' outer s, or in no orbital, as between the atoms. At the conduction-band bottom it is so large that the named shells are a poor description. Most metals' empty p shells aren't projected on, so their neighbours' counts and shares take in part of that weight."]}, "run_times": {"this_property": ["Our DFT code, r²SCAN+rVV10 single point with density of states (20 atoms, 36 k-points, 392-point k-mesh for the density of states): 78 s on 16 vCPUs (Intel Xeon)."]}}